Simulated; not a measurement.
{"property": "hyperfine couplings of a paramagnetic defect, as ESR and ENDOR would see them", "host": "zinc-blende GaAs", "formula": "GaAs", "defect": "As on a site of Ga next to B on a site of Ga", "symbol": "As_Ga–B_Ga", "charge": 1, "spin_S": "1/2", "method": "Every coupling is calculated by DFT, and not measured, in the plane-wave PAW program VASP 6.6.1 (a patched build), with the tensors as in Szász, Hornos, Marsman and Gali (Phys. Rev. B 88, 075202). Each is under its method's name: the screened hybrid HSE06; DD-PBE0, an unscreened hybrid with a share of 1/ε∞ = 0.086 of exact exchange (with ε∞ from r²SCAN in our DFT code); the meta-GGA r²SCAN; or the GGA PBEsol. With less exact exchange a trapped carrier tends to spread further. The cell has 216 sites, on r²SCAN's lattice from our DFT code, with one mean-value k-point, a cutoff of 400 eV and the PAW files As_GW, B and Ga_GW. The starting structure and the spin came from an earlier search over sites, shapes and spins, in r²SCAN and HSE06 in our DFT code. HSE06 relaxed it at that spin, aiming at forces under 0.05 eV/Å. Each method was then made self-consistent at that one structure and spin, from HSE06's orbitals. To show the one k-point's error, which is probably smaller in the hybrids, PBEsol was also run on a 2×2×2 Monkhorst–Pack mesh. The contact term includes VASP's perturbative term for the core's polarisation at B, which VASP finds with a GGA's potential in every method. It leaves out the frozen core's polarisation at As and Ga. No quadrupole coupling is given for Ga, as the field gradient there depends too much on the PAW file or on spin–orbit coupling. The calculation is scalar-relativistic, with no spin–orbit coupling, and so has no g shift and no orbital term. It has no vibrations either. Nuclear spins, moments and abundances are from EasySpin's table, after Stone (IAEA INDC(NDS)-0658 and 0650).", "lab_check": "For nuclei other than transition-metal guests' own, the method passed its check against 73 measured couplings of 45 centres: HSE06's median error in a coupling's size was 7%, with 65 within 30%. DD-PBE0's was 7%, r²SCAN's 10% and PBEsol's 19%. HSE06's median error in 16 measured quadrupole couplings' sizes was 8%, and 58 of 71 centres had the point group of their source's model. Signs weren't checked, and many of the measured values were read from abstracts or from others' tables. Another 8 measured centres have no finished calculation.", "known_error": "In tests in HSE06 on a few centres, the largest coupling of the atom with the most spin changed by up to 7% in a cell twice as large (5 centres, in SiC, AlN, Si₃N₄ and HfO₂), by up to 3% with a higher cutoff and finer grids (9 centres), and by under 1% when relaxed further (10). In the first two of those tests, weaker couplings changed by up to 11% and 6%. All of those were at the Γ point. For five more centres in smaller cells of InGaZnO₄, In₂O₃ and ZnO, three of them at a mean-value point, the higher cutoff and finer grids changed none by over 4%. In narrower gaps the spin reaches further, and the errors are larger: for Se⁺ in Si, in PBEsol, 512 sites on a mesh changed the nearest Si's coupling by about 20%, and a weaker one by over a factor of two. Each PAW file was tested on a few small radicals or free ions, against all-electron X2C in PySCF in the same functional, with the coupling's operator by our own code. Each isotope below has VASP's error in a for the worst test with s-like spin, and for the worst with pure p or d spin, whose a comes from polarisation alone, where there was such a test. Those errors are percentages of the all-electron HSE06 value, and a positive one lies on the side away from zero. With p or d spin, much of r²SCAN's and PBEsol's difference from HSE06 in a is this error in the core's treatment, so b and the atoms' spins compare the functionals more fairly. The field gradients weren't tested in that way. Quadrupole couplings of B, Zn, Ga, Ge and In may be somewhat off. Searching 61 defects again, with three times the random moves, found a lower state at 7 of their 183 stable charges (4%).", "definitions": "Couplings are for H = S·A·I, with the state's whole spin S, and include the sign of the isotope's magnetic moment. The isotropic part a is the contact term. The axial part b is half of the dipolar principal value of largest size, so an axial tensor has a + 2b along its axis and a − b across it. At g = 2, 28.0 MHz splits a line by 1 mT. Vzz is the electric field gradient's principal value of largest size, and η is |Vxx − Vyy|/|Vzz|. In the methods other than HSE06, b and Vzz are from the principal values whose axes lie nearest to HSE06's. An atom's spin is the net spin, in electrons, of all the space that is nearer to it than to any other atom, so a vacancy's is shared among its neighbours. The parts by angular momentum are those within its PAW sphere, which misses much of a diffuse orbital and can take in some of a neighbour's. Places are in Å from the defect's middle. They and the axes are in the Cartesian frame of the primitive cell below. A small v is a vacancy.", "structure_in_HSE06": {"in_words": "One As lies on a 4-fold site of Ga, with 4 As at 2.49 to 2.65 Å. One B lies on a 4-fold site of Ga, with 4 As at 2.13 to 2.16 Å. Those two atoms are 4.02 Å apart.", "atoms_as_element_x_y_z_spin": ["As -1.42 -0.03 1.42 0.06", "B 1.42 0.03 -1.42 0.02", "As 0.22 -1.28 -0.23 0.27", "As 2.64 -1.24 -2.65 0.02", "As 2.64 1.26 -0.15 0.00", "As 0.14 1.26 -2.64 0.00", "As -2.89 1.45 0.06 0.08", "As -0.06 1.47 2.89 0.08", "As -2.96 -1.41 2.95 0.21"]}, "spin_on_all_atoms_by_element": {"HSE06": {"As": 0.85, "B": 0.03, "Ga": 0.13}, "DD-PBE0": {"As": 0.83, "B": 0.02, "Ga": 0.14}, "r²SCAN": {"As": 0.86, "B": 0.02, "Ga": 0.12}, "PBEsol": {"As": 0.81, "B": 0.02, "Ga": 0.16}, "PBEsol on the mesh": {"As": 0.82, "B": 0.02, "Ga": 0.16}}, "isotopes": {"⁷⁵As": {"I": "3/2", "γ/2π_MHz/T": 7.315, "Q_barn": 0.314, "natural_abundance_percent": 100.0, "tests_on_radicals": {"with s-like spin": {"all_electron_a_in_HSE06_MHz": 1127, "VASP's_error_percent": {"HSE06": 2, "r²SCAN": -3, "PBEsol": 3}}, "with pure p spin": {"all_electron_a_in_HSE06_MHz": -25.0, "VASP's_error_percent": {"HSE06": 43, "r²SCAN": 218, "PBEsol": -30}}, "VASP's_error_in_b_in_HSE06_percent": 1}}, "¹¹B": {"I": "3/2", "γ/2π_MHz/T": 13.663, "Q_barn": 0.04059, "natural_abundance_percent": 80.1, "tests_on_radicals": {"with s-like spin": {"all_electron_a_in_HSE06_MHz": 375, "VASP's_error_percent": {"HSE06": 1, "r²SCAN": 2, "PBEsol": 4}}, "with pure p spin": {"all_electron_a_in_HSE06_MHz": -22.0, "VASP's_error_percent": {"HSE06": 99, "r²SCAN": -81, "PBEsol": 5}}, "VASP's_error_in_b_in_HSE06_percent": 2}}, "⁶⁹Ga": {"I": "3/2", "γ/2π_MHz/T": 10.248, "Q_barn": 0.171, "natural_abundance_percent": 60.108, "tests_on_radicals": {"with s-like spin": {"all_electron_a_in_HSE06_MHz": 1783, "VASP's_error_percent": {"HSE06": 1, "r²SCAN": -4, "PBEsol": 1}}, "with pure p spin": {"all_electron_a_in_HSE06_MHz": -310, "VASP's_error_percent": {"HSE06": 6, "r²SCAN": 39, "PBEsol": 2}}, "VASP's_error_in_b_in_HSE06_percent": 3}}}, "about_the_shells": "No symmetry was imposed on the runs. The approximate point group has those of the crystal's operations that keep the nearby atoms within 0.07 Å (0.2 Å in a flexible network, if its bonds match), and the main spins and their couplings within 15%, in HSE06 or on a mesh if one was run. Spins and tensors are averaged over it, since the supercell and its k-point often have less symmetry than the defect. Where they split like nuclei by more than that, the group found is too low. A shell is the nuclei of one element that lie about as far from the defect's middle and whose principal values match within about 5% of the largest, by symmetry or by chance. Its values are their mean, and its place, neighbours and axis are those of one of them. Only the defect's own atoms, those with the most spin and the most strongly coupled are given, and none that lies nearly as close to the defect's image in the next cell. The values are for one frozen structure, whose spin can be gathered on fewer atoms than ESR finds. A real centre that hops or tunnels between like distortions shows their average, and one on another of the host's sites may differ.", "approximate_point_group": "Cs", "shells": [{"nucleus": "⁷⁵As", "count": 1, "role": "the defect's own", "place_Å": "-1.42 -0.03 1.42", "from_the_nearest_atom_with_the_most_spin_Å": 2.65, "neighbours": "4 As at 2.49 to 2.65 Å", "spin_on_each_atom": {"HSE06": 0.059, "DD-PBE0": 0.075, "r²SCAN": 0.061, "PBEsol": 0.09, "PBEsol on the mesh": 0.087}, "spin_in_its_sphere_in_HSE06": {"s": 0.099, "p": -0.028, "d": 0.002}, "isotropic_a_MHz": {"HSE06": 2461, "DD-PBE0": 2258, "r²SCAN": 2362, "PBEsol": 2067, "PBEsol on the mesh": 2134}, "axial_b_MHz": {"HSE06": -19.3, "DD-PBE0": -12.8, "r²SCAN": -19.1, "PBEsol": -8.22, "PBEsol on the mesh": -7.1}, "principal_values_in_HSE06_MHz": [2486, 2474, 2422], "axis_of_b_in_HSE06": "-0.71 -0.06 0.71", "quadrupole_coupling_eQVzz/h_MHz": {"HSE06": -19.3, "DD-PBE0": -15.8, "r²SCAN": -18.0, "PBEsol": -13.3, "PBEsol on the mesh": -11.9}, "η_in_HSE06": 0.1}, {"nucleus": "¹¹B", "count": 1, "role": "the defect's own", "place_Å": "1.42 0.03 -1.42", "from_the_nearest_atom_with_the_most_spin_Å": 2.13, "neighbours": "4 As at 2.13 to 2.16 Å", "spin_on_each_atom": {"HSE06": 0.025, "DD-PBE0": 0.024, "r²SCAN": 0.023, "PBEsol": 0.024, "PBEsol on the mesh": 0.023}, "spin_in_its_sphere_in_HSE06": {"s": 0.001, "p": 0.005}, "isotropic_a_MHz": {"PBEsol": 6.32, "PBEsol on the mesh": 3.52}, "core's_part_of_a_in_HSE06_MHz": -0.71, "axial_b_MHz": {"HSE06": 1.45, "DD-PBE0": 1.35, "r²SCAN": 1.41, "PBEsol": 1.21, "PBEsol on the mesh": 1.19}, "principal_values_in_HSE06_MHz": [9.09, 4.88, 4.58], "axis_of_b_in_HSE06": "0.51 0.69 -0.51", "quadrupole_coupling_eQVzz/h_MHz": {"HSE06": -0.13, "DD-PBE0": -0.13, "r²SCAN": -0.13, "PBEsol": -0.12, "PBEsol on the mesh": -0.11}}, {"nucleus": "⁷⁵As", "count": 1, "role": "the one with the most spin in HSE06", "place_Å": "0.22 -1.28 -0.23", "neighbours": "1 B at 2.13 Å, 2 Ga at 2.51 Å and 1 As at 2.65 Å", "spin_on_each_atom": {"HSE06": 0.268, "DD-PBE0": 0.24, "r²SCAN": 0.264, "PBEsol": 0.213, "PBEsol on the mesh": 0.212}, "spin_in_its_sphere_in_HSE06": {"s": 0.016, "p": 0.141}, "isotropic_a_MHz": {"HSE06": 311, "DD-PBE0": 257, "r²SCAN": 292, "PBEsol": 234, "PBEsol on the mesh": 214}, "axial_b_MHz": {"HSE06": 94.6, "DD-PBE0": 85.1, "r²SCAN": 94.2, "PBEsol": 75.5, "PBEsol on the mesh": 75.6}, "principal_values_in_HSE06_MHz": [500, 220, 213], "axis_of_b_in_HSE06": "-0.56 0.61 0.56", "quadrupole_coupling_eQVzz/h_MHz": {"HSE06": 102, "DD-PBE0": 96.7, "r²SCAN": 95.2, "PBEsol": 93.4, "PBEsol on the mesh": 93.2}, "η_in_HSE06": 0.24}, {"nucleus": "⁷⁵As", "count": 1, "place_Å": "-2.96 -1.41 2.95", "from_the_nearest_atom_with_the_most_spin_Å": 4.5, "neighbours": "3 Ga at 2.46 to 2.47 Å and 1 As at 2.57 Å", "spin_on_each_atom": {"HSE06": 0.211, "DD-PBE0": 0.193, "r²SCAN": 0.21, "PBEsol": 0.174, "PBEsol on the mesh": 0.174}, "spin_in_its_sphere_in_HSE06": {"s": 0.011, "p": 0.105}, "isotropic_a_MHz": {"HSE06": 226, "DD-PBE0": 195, "r²SCAN": 218, "PBEsol": 185, "PBEsol on the mesh": 167}, "axial_b_MHz": {"HSE06": 71.2, "DD-PBE0": 65.2, "r²SCAN": 71.4, "PBEsol": 58.7, "PBEsol on the mesh": 59.1}, "principal_values_in_HSE06_MHz": [368, 157, 153], "axis_of_b_in_HSE06": "-0.59 -0.55 0.59", "quadrupole_coupling_eQVzz/h_MHz": {"HSE06": 127, "DD-PBE0": 120, "r²SCAN": 121, "PBEsol": 115, "PBEsol on the mesh": 115}, "η_in_HSE06": 0.05}, {"nucleus": "⁶⁹Ga", "count": 1, "place_Å": "4.16 0.03 -4.17", "from_the_nearest_atom_with_the_most_spin_Å": 5.72, "neighbours": "4 As at 2.45 to 2.49 Å", "spin_on_each_atom": {"HSE06": 0.022, "DD-PBE0": 0.022, "r²SCAN": 0.023, "PBEsol": 0.022, "PBEsol on the mesh": 0.02}, "spin_in_its_sphere_in_HSE06": {"s": 0.007, "p": 0.012}, "isotropic_a_MHz": {"HSE06": 109, "DD-PBE0": 112, "r²SCAN": 114, "PBEsol": 119, "PBEsol on the mesh": 92.6}, "axial_b_MHz": {"HSE06": 5.07, "DD-PBE0": 4.97, "r²SCAN": 5.6, "PBEsol": 4.89, "PBEsol on the mesh": 4.65}, "principal_values_in_HSE06_MHz": [119, 104, 104], "axis_of_b_in_HSE06": "0.49 0.72 -0.49"}, {"nucleus": "⁷⁵As", "count": 1, "place_Å": "2.64 -1.24 -2.65", "from_the_nearest_atom_with_the_most_spin_Å": 3.43, "neighbours": "1 B at 2.14 Å and 3 Ga at 2.49 Å", "spin_on_each_atom": {"HSE06": 0.021, "DD-PBE0": 0.021, "r²SCAN": 0.02, "PBEsol": 0.021, "PBEsol on the mesh": 0.021}, "spin_in_its_sphere_in_HSE06": {"s": 0.004, "p": 0.006, "d": 0.001}, "isotropic_a_MHz": {"HSE06": 90.1, "DD-PBE0": 85.6, "r²SCAN": 91.7, "PBEsol": 84.4, "PBEsol on the mesh": 67.7}, "axial_b_MHz": {"HSE06": 5.79, "DD-PBE0": 5.33, "r²SCAN": 5.85, "PBEsol": 4.83, "PBEsol on the mesh": 5.58}, "principal_values_in_HSE06_MHz": [102, 86.4, 82.2], "axis_of_b_in_HSE06": "-0.60 0.52 0.60", "quadrupole_coupling_eQVzz/h_MHz": {"HSE06": 31.8, "DD-PBE0": 32.3, "r²SCAN": 33.2, "PBEsol": 29.2, "PBEsol on the mesh": 31.4}, "η_in_HSE06": 0.14}, {"nucleus": "⁷⁵As", "count": 2, "place_Å": "-2.89 1.45 0.06", "from_the_nearest_atom_with_the_most_spin_Å": 4.15, "neighbours": "1 As at 2.49 Å and 3 Ga at 2.49 Å", "spin_on_each_atom": {"HSE06": 0.081, "DD-PBE0": 0.079, "r²SCAN": 0.082, "PBEsol": 0.074, "PBEsol on the mesh": 0.08}, "spin_in_its_sphere_in_HSE06": {"s": 0.002, "p": 0.04}, "isotropic_a_MHz": {"HSE06": 35.0, "DD-PBE0": 31.5, "r²SCAN": 34.9, "PBEsol": 31.8, "PBEsol on the mesh": 40.3}, "axial_b_MHz": {"HSE06": 27.1, "DD-PBE0": 26.4, "r²SCAN": 27.3, "PBEsol": 24.5, "PBEsol on the mesh": 26.2}, "principal_values_in_HSE06_MHz": [89.3, 8.18, 7.64], "axis_of_b_in_HSE06": "-0.53 0.64 -0.56", "quadrupole_coupling_eQVzz/h_MHz": {"HSE06": 143, "DD-PBE0": 133, "r²SCAN": 137, "PBEsol": 126, "PBEsol on the mesh": 122}, "η_in_HSE06": 0.03}, {"nucleus": "⁶⁹Ga", "count": 1, "place_Å": "-7.16 0.02 7.15", "from_the_nearest_atom_with_the_most_spin_Å": 10.52, "neighbours": "4 As at 2.45 to 2.46 Å", "spin_on_each_atom": {"HSE06": 0.009, "DD-PBE0": 0.01, "r²SCAN": 0.01, "PBEsol": 0.01, "PBEsol on the mesh": 0.009}, "spin_in_its_sphere_in_HSE06": {"s": 0.003, "p": 0.005}, "isotropic_a_MHz": {"PBEsol": 55.0, "PBEsol on the mesh": 37.0}, "axial_b_MHz": {"HSE06": 2.0, "DD-PBE0": 1.99, "r²SCAN": 2.21, "PBEsol": 1.98, "PBEsol on the mesh": 1.8}, "principal_values_in_HSE06_MHz": [51.0, 45.2, 44.8], "axis_of_b_in_HSE06": "-0.39 0.84 0.39"}], "agreement_between_methods": {"about": "Each is against HSE06. The overlap is 1 − Σ|s − s′|/Σ(|s| + |s′|) over all atoms, and is 1 where their spins are the same. The counts and the mean are over the shells above that have a principal value of 5 MHz or more in HSE06, and the mean is of the changes' sizes, in the principal value whose axis lies nearest to that of HSE06's largest.", "DD-PBE0": {"overlap_of_the_atoms'_spins": 0.95, "shells_with_the_same_sign_of_a": "8 of 8", "same_strongest_shell": true, "mean_change_in_the_largest_principal_value_percent": 7}, "r²SCAN": {"overlap_of_the_atoms'_spins": 0.98, "shells_with_the_same_sign_of_a": "8 of 8", "same_strongest_shell": true, "mean_change_in_the_largest_principal_value_percent": 5}, "PBEsol": {"overlap_of_the_atoms'_spins": 0.9, "shells_with_the_same_sign_of_a": "8 of 8", "same_strongest_shell": true, "mean_change_in_the_largest_principal_value_percent": 13}}, "host_crystal": {"space_group": "F-43m", "primitive_cell_Å": ["2.8340 -2.8341 0.0000", "-2.8340 0.0000 -2.8340", "2.8340 2.8341 0.0000"], "supercell_matrix": [[3, 6, 3], [3, 0, 3], [3, 0, -3]], "nearest_image_Å": 17}, "run_times": ["a rough start in PBEsol or PBEsol+U, an HSE06 relaxation, and the couplings in HSE06 and then in the three other methods, and in PBEsol on a mesh, in VASP (216 atoms): 6,352 s on 32 vCPUs (Intel Xeon)."]}